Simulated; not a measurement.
{"formula": "Y2Pd5Ag", "space_group": "I4/mmm", "property": "electric field gradients and quadrupole couplings", "method": {"name": "r²SCAN", "program": "our DFT code", "known_error": "In our tests on 74 crystals, 83 quadrupole couplings of various elements lay typically 10% from the measured ones, and within 25% four times in five, though small ones can be far off."}, "notes": ["The gradients are for atoms at rest. Vzz is the tensor's principal value of largest size. A coupling is the size of eQVzz/h, for the isotope's tabulated quadrupole moment Q (Stone, IAEA, INDC(NDS)-0833, 2021). A site's number counts its element's sites in the structure's order."], "caution": "Some of these results are doubtful; see the notes after them.", "values": {"sites": {"Y": {"Vzz_1e21_V_per_m2": 1.5, "asymmetry": 0.46}, "Pd1": {"Vzz_1e21_V_per_m2": -9.22, "asymmetry": 0.0, "Vzz_axis": "along c", "isotope": "105Pd", "quadrupole_coupling_size_MHz": 147, "highest_NQR_line_MHz": 44.1}, "Pd2": {"Vzz_1e21_V_per_m2": -10.5, "asymmetry": 0.06, "Vzz_axis": "at 37° to its shortest bond (to Pd)", "isotope": "105Pd", "quadrupole_coupling_size_MHz": 168, "highest_NQR_line_MHz": 50.3}, "Ag": {"Vzz_1e21_V_per_m2": -8.88, "asymmetry": 0.0}}}, "structure": {"cell": {"a": 5.912, "c": 7.987}, "sites": [["Y", "4c", 0, 0.5, 0], ["Pd", "2a", 0, 0, 0], ["Pd", "8f", 0.25, 0.25, 0.25], ["Ag", "2b", 0, 0, 0.5]], "relaxed_in": "r²SCAN", "starting_structure": "a calculated one from the Alexandria database"}, "ground_state": {"method": "r²SCAN", "program": "our DFT code", "energy_above_hull_meV_per_atom": 11, "magnetic_order": "none"}, "notes_on_the_results": {"notes": ["By Löwdin's projections, Pd1's d orbitals hold 9.38 electrons, and dxy + dx²−y² − (dxz + dyz)/2 − dz² is −0.03, with z along the axis of Vzz; Pd2's d orbitals hold 9.38 electrons, and dxy + dx²−y² − (dxz + dyz)/2 − dz² is −0.03, with z along the axis of Vzz. These counts move charge from anions to cations, so they compare only between sites with like neighbours, and to about 0.03 electron. A positive imbalance makes Vzz more positive, but uneven p orbitals, which aren't counted, often outweigh it.", "The gradient at Pd1 and Pd2 is what is left of large parts that cancel. In our repeats of gradients over 0.3 × 10²¹ V/m² that passed our other checks, our DFT code's and VASP's sizes differed by over a quarter at 3 of 36 sites of Pd and 12 of 55 of Pt.", "At Y and Ag, a coarser mesh of k-points may change the gradient by up to a quarter, or by 0.04 × 10²¹ V/m² where it is small.", "The remaining notes are on the crystal's structure and ground state.", "The crystal lies 11 meV per atom above another structure of this formula, one built by analogy with a form of Y₂Pd₅Au, in space group Pbam."]}, "run_times": {"this_property": ["Our DFT code, r²SCAN single point with electric field gradients (8 atoms, 14×14×14 k-mesh): 13 s on 16 vCPUs (AMD EPYC).", "Our DFT code, r²SCAN single point with electric field gradients (8 atoms, 11×11×11 k-mesh): 26 s on 4 vCPUs (AMD EPYC).", "Our DFT code, r²SCAN single point (8 atoms, 9×9×9 k-mesh): 21 s on 4 vCPUs (AMD EPYC).", "Together these used 6.6 vCPU-minutes."]}}